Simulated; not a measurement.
{"formula": "ScSe2S", "space_group": "Cmcm", "property": "Bader charges", "method": {"name": "r²SCAN+rVV10, with Bader's analysis of the density", "program": "our DFT code", "known_error": "In our tests on over 100 crystals, our DFT code's and VASP's mean charges of an element differed by 0.01 e in the median, and by about 0.3 e at most, in perchlorates, where our DFT code's match a calculation with all the electrons."}, "notes": ["A Bader charge is not an oxidation state: in a salt it's usually smaller, and in an alloy it also counts how the atoms share the space.", "Our own script averages the atoms' charges, and gives any maximum of the density on a bond between two like atoms of a non-metal or metalloid to those atoms.", "Electrons between the atoms, as in an electride, count as an atom's unless the density has a maximum there."], "structure": {"cell": {"a": 3.739, "b": 22.869, "c": 3.754}, "sites": [["Sc", "4c", 0, 0.178, 0.25], ["Se", "4c", 0, 0.5773, 0.25], ["Se", "4c", 0, 0.9225, 0.25], ["S", "4c", 0, 0.2928, 0.25]], "relaxed_in": "r²SCAN+rVV10", "starting_structure": "a calculated one from the Alexandria database"}, "values": {"mean_charges_e": {"Sc": 1.82, "Se": -0.28, "S": -1.27}, "mean_basin_volumes_Å3": {"Sc": 10.5, "Se": 22.9, "S": 23.9}}, "ground_state": {"method": "r²SCAN+rVV10", "program": "our DFT code", "energy_above_hull_meV_per_atom": 95, "magnetic_order": "none"}, "run_times": {"this_property": ["Our DFT code, r²SCAN+rVV10 single point with Bader charges (8 atoms, 630 k-points): 10 s on 16 vCPUs (AMD EPYC)."]}}